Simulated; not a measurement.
{"formula": "TbCu2Si2", "space_group": "I4/mmm", "property": "plasma frequency and Fermi velocity", "method": {"name": "r²SCAN", "program": "Our DFT code and BoltzTraP2 26.3.1", "known_error": "In our tests on 28 metals, its plasma frequencies missed the measured ones by 13% in the median and were mostly too high, most of all in the magnets Fe and FeSn, at 1.7 and 2.6 times the measured."}, "notes": ["BoltzTraP2 interpolated the bands from 625 irreducible k-points. The sums over the Fermi surface are at 300 K, without spin–orbit coupling. The plasma frequency is Drude's, unscreened. All electrons are taken to have one mean free path λ, which isn't calculated. Correlations that make electrons heavier are left out.", "The remaining notes are on the crystal's structure and ground state.", "Tb is calculated as trivalent, with its 4f electrons held in the core, so their moment and levels are left out. Its PAW file is pslibrary's, regenerated with an added f projector that was set by agreement with VASP."], "structure": {"cell": {"a": 3.969, "c": 9.897}, "sites": [["Tb", "2a", 0, 0, 0], ["Cu", "4d", 0, 0.5, 0.25], ["Si", "4e", 0, 0, 0.3812]], "relaxed_in": "r²SCAN", "starting_structure": "a calculated one from the Materials Project"}, "values": {"plasma_frequency_eV": 5.13, "rms_fermi_velocity_1e5_m_per_s": 8.21, "resistivity_times_mean_free_path_1e-16_ohm_m2": 15.8, "lowest_plasma_frequency_eV": 5.12, "highest_plasma_frequency_eV": 5.14, "resistivity_times_mean_free_path_along_best_axis_1e-16_ohm_m2": 14.0, "resistivity_times_mean_free_path_along_worst_axis_1e-16_ohm_m2": 16.8}, "ground_state": {"method": "r²SCAN", "program": "our DFT code", "energy_above_hull_meV_per_atom": 0, "magnetic_order_without_4f_moments": "none"}, "notes_on_the_results": {"notes": ["The plasma frequency is 5.12 eV in the ab plane and 5.14 along c, with a root mean square of 5.13. On their own k-mesh, these sums have 0.23 states per eV and atom at the Fermi level.", "The resistivity times λ is 16.8 × 10⁻¹⁶ Ω m² in the ab plane and 14.0 along c, with a harmonic mean of 15.8."]}, "run_times": {"this_property": ["Our DFT code, r²SCAN single point with band energies, 4 runs (5 atoms, 576 k-points): from 11 s (bands at 100 k-points) to 14 s (bands at 320 k-points) on 4 vCPUs (AMD EPYC), summing to 51 s.", "Our DFT code, r²SCAN single point with band energies (5 atoms, 576 k-points, bands at 625 k-points): 8 s on 16 vCPUs (AMD EPYC).", "BoltzTraP2, band interpolation and Boltzmann transport, 3 runs (5 atoms, 3 bands): from 7 s (100 irreducible k-points) to 14 s (625 irreducible k-points) on 4 vCPUs (AMD EPYC), summing to 28 s.", "Together these used 7.4 vCPU-minutes."]}}